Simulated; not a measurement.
{"property": "core-level binding energies and their shifts (XPS)", "surface": "hydroxylated anatase TiO₂(001), with 4.7 terminal OH per nm²", "species": "NEt3 (triethylamine), adsorbed whole. Its N is bonded to 1 Ti of the surface.", "structure_from": "r²SCAN+rVV10 in our DFT code relaxed it, after a search with a learned potential. It's the lowest structure found in which the adsorbate stays whole, but the search also met a lower product of a reaction. In that functional it lies at -0.97 eV from the clean slab and the free adsorbate.", "series": ["Core levels after adsorption of NEt3 on hydroxylated crystalline oxides, changing the oxide"], "slab": "The slab was cut from the bulk crystal, with 4 trilayers, of which the lowest 2 are held. Split water has opened every third row of its Ti–O–Ti bridges, at places that were sought with the learned potential PET-MAD and ranked in r²SCAN+rVV10. Its back has the same ending, which is held too. Here its cell has 27 H, 78 O, 36 Ti, 6 C and N in all, on 1.28 nm², which makes 0.78 of the added species per nm². The spacing of the opened rows is this cell's, and the slab leaves out the real clean face's reconstruction. One OH in six gives no hydrogen bond.", "definition": "A binding energy is the energy that takes one electron out of that atom's core shell, with the other electrons relaxed and the nuclei held, as in the main line of an X-ray photoelectron spectrum (XPS). It counts from the clean face's vacuum level, with the substrate's own lines held where they are on the clean face, as spectra are aligned in practice. A measured spectrum counts from the sample's Fermi level, and so lies several eV lower, so it's the distances between the lines here, the substrate's included, that compare with one. A shift is this line less the other, so that a positive one is a higher binding energy. Its initial-state part is the change in the depth of the shell's Kohn–Sham level without a hole, and its final-state part is the rest, which is negative where the hole is better screened. Satellites, multiplets and vibrations are left out.", "method": "Plane-wave PAW DFT in VASP 6.6.1, in r²SCAN, HSE06 and PBEsol, all on that one structure, with a cutoff of 450 eV, real-space projectors, Gaussian smearing of 0.05 eV, a shifted 2×2 mesh, and the Coulomb kernel cut off across the vacuum. The PAW files are H, O, Ti_sv, C and N_GW. Each energy is the difference of two self-consistent total energies, with and without the hole (ΔSCF). The hole is spherical and has no spin, and the rest of the core is frozen. The runs have no spin. The electron leaves the slab. Our own classical correction turns the thin slab, with a hole in every cell, into a thick solid with one hole. It treats the hole as a charge in a layered dielectric (after Komsa and Pasquarello, Phys. Rev. Lett. 110, 095505, 2013), whose permittivity is the slab's own answer to a field in r²SCAN. With a hole the bands' fillings are held, with few or no empty bands, so VASP's warnings of too few bands and of their order are expected. The energy is minimised until a step gains under 3 meV, or for at most 16 steps (twice, if those still gain over 30), in PBEsol from the ground state's orbitals, and then in each other functional from the last one's. That aims at the state which grows out of the ground state, though where the hole pulls an empty level down, electrons can drift into it. HSE06 took one point of that mesh, plus r²SCAN's change from there to the whole mesh. Charges are Bader's, from critic2, and count the hole's own. They're only a rough guide to a shift, since a hole makes its atom's basin swell, and the border between two atoms of one element moves easily. So a species' gain of Bader electrons overstates what the hole draws from the slab, most of all where its atom is bonded to the surface. A bond here is a distance within about 0.4 Å of the sum of two covalent radii.", "scale": "The calculation gives only differences, so each functional is made to match one measured line of each element, which no shift depends on: N 1s at 405.52 eV in NH3 gas (as given by Jana and Herbert, 2023); C 1s at 290.84 eV in CH4 gas (as given by Wang and Chong, 2025); Ti 2p3/2 at 453.8 eV from the Fermi level in titanium (as given by the X-Ray Data Booklet), with HSE06 made to match r²SCAN on TiCl4 gas instead; O 1s at 539.9 eV in H2O gas (as given by Ozaki et al., 2016). ", "known_errors": "Our lab check was on OH, water and small molecules on oxides, half of them on TiO₂. r²SCAN missed 14 measured shifts between two lines of one element in one sample by 0.30 eV on average, or 11% of their mean size (HSE06 by 0.31 eV and PBEsol by 0.29 eV), and by 1.1 at most, and had the right sign in 14 of the 14 of 0.2 eV or more. It missed 4 distances between lines of unlike elements by 0.34 eV on average, or 0.16% (HSE06 by 0.26 eV and PBEsol by 0.53 eV), and by 0.5 at most. That met our own marks. A transition metal's own line in a compound is less sure: r²SCAN missed 6 measured shifts of Ti, Cr, Fe and Co between gases by 0.45 eV on average, or 18% (HSE06 by 0.30 eV). The scale of Ti is set in a metallic crystal, and carries over to other materials less well. On such scales r²SCAN's binding energies of gases were off from measurements by -0.1 to +0.1 eV for Sn, -1.2 to -0.3 eV for Ti, -1.1 to -0.3 eV for Cr, +0.3 to +0.4 eV for Fe and +0.2 to +0.9 eV for Co (at most 0.3%), and no other element was tested. A distance between such a line and another element's has that error too, and shifts between like compounds should be surer. On the molecules by which we chose the PAW files, r²SCAN's shifts differed on average from those of all-electron PySCF, whose whole core relaxes, by 0.04 eV for N (1%; 8 molecules; 0.02 eV in the final-state part alone), 0.05 eV for C (1%; 10 molecules; 0.03 eV in the final-state part alone), 0.09 eV for Ti (3%; 3 molecules; 0.10 eV in the final-state part alone) and 0.03 eV for O (2%; 8 molecules; 0.05 eV in the final-state part alone). In tests on a few insulators and semiconductors, a line moved by 0.03 eV on average and 0.16 at most with the holes twice as far apart, at the same coverage (21 holes, in PBEsol); by 0.03 eV on average and 0.10 at most with a thicker slab (9 holes, in PBEsol); by 0.01 eV on average and 0.08 at most with a finer k-mesh (15 holes, in PBEsol); by 0.03 eV on average and 0.13 at most with a cutoff of 600 eV and exact projectors (9 holes, in r²SCAN). Between our thin slabs of one compound, the distance of the substrate's own lines from each other varies by up to about 0.4 eV (0.7 in SrTiO₃). No shift of a surface species from a free molecule was checked against measurements, and such a one also has the error of the face's vacuum level. The lines are for this coverage, and include the field of the species in the other cells. In three PBEsol tests outside metals, a quarter of the coverage moved a line by 0.14 to 0.37 eV, or 14 to 27% of the species' change to the vacuum level. A line also depends on its structure: bonds 0.02 Å shorter moved one molecule's Hf 4f by 0.22 eV.", "substrate": {"about": "Its own lines are of a hole on one atom near the clean slab's middle, which is only 5 Å under its outermost atoms, moved by their initial-state shifts to the mean of that element's atoms there.", "binding_energy_eV": {"Ti 2p3/2": {"r²SCAN": 463.5, "HSE06": 463.84, "PBEsol": 463.03}, "O 1s": {"r²SCAN": 535.65, "HSE06": 535.76, "PBEsol": 535.69}}, "standard_deviation_of_those_atoms'_levels_in_r²SCAN_eV": {"Ti": 0.06, "O": 0.12}, "electronic_permittivity_in_the_slab's_middle_in_r²SCAN": 5.7, "change_of_the_vacuum_level_from_the_clean_face's_in_r²SCAN_eV": -0.66}, "lines": [{"line": "N 1s", "atom": "N1", "which_is": "N in NEt3, bonded to 3 C, and to Ti of the surface", "atoms_like_it_with_itself": 1, "bond_lengths_ang": {"C": [1.49, 1.49, 1.49], "surface Ti": [2.52]}, "height_over_the_clean_face's_outermost_heavy_atom_ang": 1.0, "binding_energy_eV": {"r²SCAN": 404.58, "HSE06": 404.69, "PBEsol": 404.69}, "shifts": [{"from": "free NEt3's N bonded to 3 C", "eV": {"r²SCAN": 0.41, "HSE06": 0.45, "PBEsol": 0.35}, "initial-state_part_in_r²SCAN_eV": 2.05, "final-state_part_in_r²SCAN_eV": -1.64}], "in_r²SCAN": {"bader_charge_without_and_with_the_hole_e": [-1.11, -1.13], "species'_gain_of_bader_electrons_with_the_hole": 0.18, "correction_for_the_hole's_images_already_included_eV": 2.78}}, {"line": "C 1s", "atom": "C2", "which_is": "C in NEt3, bonded to 2 H, N and C", "atoms_like_it_with_itself": 3, "bond_lengths_ang": {"H": [1.09, 1.1], "N": [1.49], "C": [1.51]}, "height_over_the_clean_face's_outermost_heavy_atom_ang": 1.7, "binding_energy_eV": {"r²SCAN": 290.8, "HSE06": 290.86, "PBEsol": 290.77}, "shifts": [{"from": "free NEt3's C bonded to 2 H, N and C", "eV": {"r²SCAN": -0.25, "HSE06": -0.22, "PBEsol": -0.32}, "initial-state_part_in_r²SCAN_eV": 0.96, "final-state_part_in_r²SCAN_eV": -1.21}], "in_r²SCAN": {"bader_charge_without_and_with_the_hole_e": [0.27, -0.77], "species'_gain_of_bader_electrons_with_the_hole": 0.13, "correction_for_the_hole's_images_already_included_eV": 2.85}}, {"line": "C 1s", "atom": "C3", "which_is": "C in NEt3, bonded to 3 H and C", "atoms_like_it_with_itself": 3, "bond_lengths_ang": {"H": [1.09, 1.09, 1.09], "C": [1.52]}, "height_over_the_clean_face's_outermost_heavy_atom_ang": 1.4, "binding_energy_eV": {"r²SCAN": 290.05, "HSE06": 290.09, "PBEsol": 289.99}, "shifts": [{"from": "free NEt3's C bonded to 3 H and C", "eV": {"r²SCAN": -0.32, "HSE06": -0.29, "PBEsol": -0.4}, "initial-state_part_in_r²SCAN_eV": 0.91, "final-state_part_in_r²SCAN_eV": -1.23}], "in_r²SCAN": {"bader_charge_without_and_with_the_hole_e": [0.03, -1.11], "species'_gain_of_bader_electrons_with_the_hole": 0.1, "range_of_the_like_atoms'_initial-state_shifts_from_this_one_eV": [-0.24, 0.02], "correction_for_the_hole's_images_already_included_eV": 2.82}}, {"line": "Ti 2p3/2", "atom": "Ti4", "which_is": "surface Ti bonded to 5 O, and to N of the species", "atoms_like_it_with_itself": 1, "bond_lengths_ang": {"O": [1.82, 1.86, 1.9, 1.96, 2.02], "species N": [2.52]}, "height_over_the_clean_face's_outermost_heavy_atom_ang": -1.5, "binding_energy_eV": {"r²SCAN": 463.34, "HSE06": 463.62, "PBEsol": 462.91}, "shifts": [{"from": "the substrate's own line", "eV": {"r²SCAN": -0.16, "HSE06": -0.22, "PBEsol": -0.13}, "initial-state_part_in_r²SCAN_eV": -0.18, "final-state_part_in_r²SCAN_eV": 0.02}], "in_r²SCAN": {"bader_charge_without_and_with_the_hole_e": [2.31, 2.09], "correction_for_the_hole's_images_already_included_eV": 2.45}}], "agreement_of_the_functionals": {"shifts_whose_sign_they_agree_on": 4, "shifts_whose_sign_they_disagree_on": 0, "their_mean_span": "0.10 eV, or 36% of the shifts' mean size"}, "clean_face's_top_atoms'_binding_energies_in_r²SCAN_eV": ["Ti bonded to 5 O, 1.7 Å deep: 463.21"], "structure": {"about": "In Å, with z along the outward normal. The atoms with lines are numbered, and the rest of the species and the slab's nearest atoms follow.", "cell_ang": [[11.325, 0.0, 0.0], [0.0, 11.325, 0.0], [0.0, 0.0, 25.0]], "atoms": ["N1 0.00 0.00 0.00", "C2 0.07 1.32 0.70", "C3 -2.47 0.03 0.45", "Ti4 -0.27 0.07 -2.50", "C 1.61 -1.13 1.66", "C 1.24 -0.79 0.22", "C -1.17 -0.74 0.55", "C 1.36 2.08 0.49", "H 0.91 -1.84 2.11", "H 1.67 -0.25 2.29", "H 2.59 -1.61 1.65", "H 2.06 -0.23 -0.23", "H 1.14 -1.71 -0.36", "H -0.98 -0.98 1.60", "H -1.23 -1.69 0.01", "H -2.57 0.78 1.23", "H -3.31 -0.66 0.53", "H -2.55 0.55 -0.50", "H -0.10 1.15 1.77", "H -0.76 1.91 0.33", "H 1.23 3.10 0.87", "H 1.62 2.15 -0.56", "H 2.21 1.64 1.01", "O -0.40 -1.70 -2.10", "O -0.40 1.88 -2.08", "O 1.58 0.08 -2.96", "O -2.16 0.09 -3.01", "O -0.28 0.07 -4.53", "O 3.50 1.74 -1.93", "O -4.06 1.73 -1.97", "O 3.54 -1.59 -1.94", "Ti -4.04 0.04 -2.72", "O -4.06 -1.61 -1.95", "H -1.42 4.53 -0.62", "O 1.58 3.78 -2.92", "Ti 3.49 0.07 -2.70", "O 0.05 -4.30 -1.04", "H 2.16 -4.37 -0.89", "O -0.53 4.53 -0.99", "Ti 3.50 3.44 -2.50", "Ti 1.55 0.06 -4.97", "Ti -2.12 0.06 -4.97", "Ti -0.30 3.54 -2.56", "Ti -0.28 -3.39 -2.56", "O 3.67 4.44 -1.04", "O 1.61 -3.40 -3.04", "O 3.11 -4.36 -1.10"]}, "run_times": ["the ground state of a slab in VASP, in PBEsol and then r²SCAN, with its answer to a field (148 atoms): 2,058 s on 16 vCPUs (Intel Xeon).", "the ground state of a slab in VASP, in PBEsol and then r²SCAN and then HSE06 (148 atoms): 3,769 s on 16 vCPUs (AMD EPYC).", "a core hole of a slab in VASP, in PBEsol and then r²SCAN, 4 runs (148 atoms): 765 to 1,198 s each on 16 vCPUs (AMD EPYC, Intel Xeon).", "a core hole of a slab in VASP, in PBEsol and then r²SCAN and then HSE06, 4 runs (148 atoms): 2,510 to 4,245 s each on 16 vCPUs (AMD EPYC, Intel Xeon)."]}